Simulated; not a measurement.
{"formula": "HgMnBr3", "space_group": "C2/m", "property": "magnetocrystalline anisotropy and orbital moments", "method": {"name": "r²SCAN with spin–orbit coupling, in the projected form, by second variation", "program": "dft", "known_error": "On insulators with first-row d³ or high-spin d⁵ ions in our tests, it missed the measured anisotropy by up to 0.35 meV per magnetic atom. On eight of those in the DFT code, second variation missed by up to 0.13 meV, which was half of that crystal's measured value, and gave the wrong sign for one with a tiny anisotropy. r²SCAN has no unique form for spins that can tilt. On 60 random magnets with small cells, in the DFT code but with older PAW data and coarser k-meshes, the spin–orbit part in its multicollinear form, which we trust less, differed from the projected form's by a median of 21%, and had the other sign for 6. In the projected form, second variation came within 10% of self-consistent runs for 56 of the 58 of those that had both."}, "notes": ["The anisotropy is for 0 K, and includes the dipolar energy. We haven't tested the orbital moments against measurements.", "An element's sites are numbered as they come in the structure.", "The remaining notes are on the crystal's structure and ground state.", "In our tests on five chlorides and bromides, the gap in r²SCAN with a U was up to 1.5 eV too narrow.", "r²SCAN+U+rVV10 can choose the wrong magnetic order, or give one to a crystal that really has none."], "caution": "Some of these results are doubtful; see the notes after them.", "structure": {"cell": {"a": 12.132, "b": 5.484, "c": 8.393, "beta": 96.06}, "sites": [["Hg", "4i", 0.0953, 0, 0.445], ["Mn", "4i", 0.3581, 0, 0.0645], ["Br", "4i", 0.151, 0, 0.931], ["Br", "4i", 0.2955, 0, 0.3658], ["Br", "4i", 0.4406, 0, 0.7856]], "relaxed_in": "r²SCAN+U+rVV10 (U = 1.7 eV on Mn)", "starting_structure": "a calculated one from the Alexandria database"}, "values": {"anisotropy_constant_MJ_per_m3": 0.051, "anisotropy_energy_meV_per_magnetic_atom": 0.044, "easy_axis": "[−0.48 1 0.13]", "hard_axis": "[0.60 1 0.93]", "direction_is_clear_of_the_known_error": false, "orbital_moments_μB": {"spins along [−0.48 1 0.13]": {"Mn": 0.013}, "spins along [0.25 1 −0.84]": {"Mn": 0.013}}}, "ground_state": {"method": "r²SCAN+U+rVV10", "program": "dft", "energy_above_hull_meV_per_atom": 25, "magnetic_order": "antiferromagnetic"}, "notes_on_the_results": {"notes": ["In the calculated order, spins are parallel out to 3.72 Å, and opposed in half of the Mn–Mn pairs at 3.87 Å and in all at 5.48 Å. The real crystal's pattern can be another.", "Spin–orbit coupling is added to the collinear state by second variation. In r²SCAN the spin moments within atomic spheres are Mn ±4.46, Br3 ±0.05 μB. This calculation leaves out the U, so its moments and gap differ from the ground state's. Without spin–orbit coupling, and on a rough k-mesh, the gap is about 2.2 eV.", "The easiest direction comes out as [−0.48 1 0.13]. Spins along [0.25 1 −0.84] cost 0.044 meV per magnetic atom more, and along [0.60 1 0.93], the hardest, 0.096. The barrier between the first two is K = 0.051 MJ/m³. K is less than semilocal functionals usually miss by in an insulator, so which direction is easier isn't settled. The order has less symmetry than the crystal, and this is for the domain whose spins are reversed by the shortest step along [110] and kept by that along [1 −1 0].", "In meV per magnetic atom, the energy along [0.25 1 −0.84] less that along [−0.48 1 0.13] is made of +0.0054 from spin–orbit coupling in second variation and +0.0388 from the dipolar fields between the atoms (without a sample's shape). Half the change in each element's spin–orbit energy is Hg −0.0015, Mn +0.0009, Br +0.0071. That splits what two elements cause together equally between them, and would add up to the first part if second order were exact.", "Orbital moments are means over a site's atoms, projected on orthogonalised (Löwdin) atomic orbitals, in second variation, and positive where parallel to the atom's spin.", "The dipolar part is summed over the spin density of the run without spin–orbit coupling. It leaves out each atom's field on itself, taking an atom to be all the points that lie nearest to it. With touching spheres as the atoms, it would be +0.0385 meV per magnetic atom, in place of +0.0388.", "In its projected form, r²SCAN sees the spin density only along the direction that is being tested, so a tilt of the spins away from that direction has no exchange field.", "The finest k-mesh has 192 points, with a smearing of 0.05 eV. The directions are compared by their free energies at that smearing. The PAW data and the cutoff, of 528 eV, are the defaults of the DFT code."]}, "run_times": {"this_property": ["r²SCAN single point (20 atoms, 24 k-points, spin-polarised): 17 s on 8 vCPUs (Intel Xeon).", "NumPy and SciPy, dipolar sum over the spin density: 8 s on 8 vCPUs (Intel Xeon).", "r²SCAN single point with force-theorem magnetic anisotropy, continued from the converged state, 2 runs (20 atoms, 24 k-points, spin-polarised): 68 s and 4.1 min (192-point k-mesh for the non-self-consistent bands) on 8 vCPUs (Intel Xeon).", "Together these used 45 vCPU-minutes."]}}